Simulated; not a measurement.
{"material": "amorphous Ta₈₉Hf₁₁ oxide", "nominal_atomic_percent": {"Hf": 3.19, "O": 70.97, "Ta": 25.83}, "how_its_cells_were_made": "The learned potential PET-MAD-S 1.6 cooled 6 melts of about 100 atoms (starting temperature 3800 to 4500 K) at 84 to 99 K/ps, with its pressure corrected to DFT's, to 45% of their starting temperature, and then to 300 K in a few ps. VASP, in r²SCAN+rVV10 without spin, then relaxed each glass's atoms and volume at 0 K. Springs kept the hot anions from pairing. So fast a quench leaves more disorder than a real glass has, and the composition may really crystallise or unmix.", "cell": "Number 4 of 6. One cell's values scatter about the glass's.", "atoms_in_the_cell": {"Hf": 4, "O": 73, "Ta": 26}, "structure": {"method": "A learned potential's quench, last relaxed in r²SCAN+rVV10 by our DFT code.", "cubic_cell_side_angstrom": 11.111, "positions_angstrom": {"Hf": [[4.4, 5.97, 1.75], [10.95, 4.05, 0.89], [9.19, 2.65, 3.45], [1.39, 7.28, 10.97]], "O": [[7.45, 5.27, 4.35], [1.56, 8.77, 6.02], [5.44, 7.17, 5.33], [1.77, 0.83, 1.04], [10.5, 7.92, 7.1], [7.95, 9.75, 9.27], [7.34, 9.37, 0.79], [6.53, 4.56, 1.72], [8.97, 7.58, 9.0], [3.31, 7.05, 3.73], [6.06, 7.16, 2.14], [4.27, 9.39, 1.97], [2.62, 8.48, 8.54], [4.3, 2.04, 4.65], [10.15, 2.24, 8.03], [4.88, 4.47, 8.76], [1.51, 1.78, 8.44], [3.28, 4.2, 1.56], [7.98, 2.15, 1.79], [10.51, 4.43, 8.82], [9.15, 7.18, 3.01], [1.98, 2.2, 3.28], [4.99, 5.34, 11.0], [0.27, 6.6, 4.69], [6.07, 1.05, 0.09], [9.17, 4.54, 2.26], [6.55, 6.05, 7.64], [6.82, 8.89, 3.92], [6.18, 0.0, 2.74], [9.92, 8.66, 0.04], [1.76, 10.53, 3.62], [0.07, 6.16, 0.87], [3.78, 9.44, 4.6], [0.59, 4.9, 2.93], [2.92, 6.47, 6.59], [6.47, 7.24, 9.99], [2.47, 4.25, 8.42], [2.96, 7.36, 1.31], [5.26, 4.53, 5.98], [1.5, 9.3, 0.03], [0.52, 5.52, 6.92], [8.37, 5.2, 9.22], [10.34, 1.09, 4.03], [8.26, 6.54, 0.68], [10.74, 9.88, 8.92], [7.7, 8.77, 6.54], [5.16, 2.4, 2.39], [10.05, 3.9, 4.74], [8.01, 1.38, 9.35], [4.7, 4.95, 3.52], [0.1, 0.79, 10.12], [2.58, 5.91, 10.39], [7.69, 3.48, 7.36], [10.64, 10.79, 1.67], [9.41, 10.93, 7.1], [6.01, 10.94, 5.44], [2.85, 11.07, 9.66], [0.99, 3.14, 6.1], [1.32, 3.39, 10.75], [6.93, 3.59, 10.33], [5.05, 8.92, 7.33], [0.53, 6.93, 9.08], [0.91, 8.25, 2.58], [0.82, 0.22, 6.43], [5.45, 0.4, 8.35], [2.59, 4.49, 4.63], [10.79, 2.45, 2.02], [5.25, 9.71, 10.06], [9.57, 3.27, 10.83], [8.92, 5.8, 6.57], [3.74, 2.47, 10.52], [3.39, 10.88, 6.96], [7.43, 2.26, 4.46]], "Ta": [[0.61, 0.86, 2.78], [0.87, 3.52, 7.89], [4.04, 9.97, 8.64], [6.49, 2.71, 0.98], [4.14, 5.83, 5.23], [3.5, 4.32, 10.06], [10.94, 6.75, 2.85], [6.01, 9.0, 5.74], [6.6, 0.05, 9.7], [1.5, 7.44, 7.41], [8.71, 3.14, 9.19], [6.39, 5.41, 9.47], [7.74, 5.79, 2.55], [2.83, 8.67, 2.97], [7.16, 4.89, 6.3], [3.52, 3.28, 3.26], [2.3, 10.4, 5.59], [0.61, 4.7, 4.94], [2.08, 1.5, 10.46], [6.14, 9.26, 2.25], [9.13, 9.19, 7.73], [11.03, 10.17, 11.05], [8.06, 8.0, 10.74], [5.92, 1.21, 4.18], [10.99, 0.52, 8.03], [9.89, 6.12, 8.09]]}}, "density": {"method": "The volume that VASP's r²SCAN+rVV10 gave after the learned potential's quench.", "known_error": "It was 4% from the measured density (root mean square) in 45 oxide glasses and dense films.", "g_per_cm3": 7.97}, "thermal_conductivity": {"method": "Calculated by the harmonic theory of Allen and Feldman, in r²SCAN+rVV10 without spin, by our plane-wave PAW DFT code. That relaxed the cell's atoms again at its volume, to 0.003 eV/Å, and found its force constants by perturbation theory, at 500 eV and Γ. They were interpolated to 4×4×4 wavevectors, with the long-ranged forces of the Born charges. A mode's diffusivity sums its couplings to the others by the heat flux, and we gave that sum's delta function a Gaussian's standard deviation of 1.1 meV, which is four spacings of the lower half of the modes. The modes have Bose–Einstein statistics, and the structure is frozen at every temperature. Anharmonicity, the long free paths of sound waves, any electrons' heat and a film's interfaces are left out.", "known_error": "It usually reads low, and it failed its check on films. For about 55 bulk oxide glasses at room temperature, it gave a median 0.8 of the measured value, and 0.65 to 1.1 for eight in ten. About a quarter of those were measured as diffusivities, which we multiplied by our own heat capacities. For 19 oxide and nitride films the median was 0.8 too, but that range was 0.5 to 1.6, and it predicted the changes between one laboratory's films no better than assuming none. In–Zn and In–Ga–Zn oxides read 0.45 to 0.75, and no oxide of Hf or Zr could be checked. Other temperatures are nearly unchecked, and the cold values can be much lower still, as Si₃N₄'s was at 100 K.", "at_300_k_w_per_m_k": 0.695, "along_x_y_and_z_at_300_k_w_per_m_k": [0.728, 0.701, 0.656], "by_temperature_w_per_m_k": {"100 K": 0.355, "150 K": 0.48, "200 K": 0.573, "250 K": 0.643, "300 K": 0.695, "400 K": 0.764, "500 K": 0.804, "600 K": 0.829}}, "dielectric_response": {"method": "Perturbation theory in r²SCAN+rVV10 by our DFT code, on a shifted 2×2×2 mesh, with the ions' part from the harmonic modes at Γ. One soft mode can dominate that part in a cell.", "known_error": "These weren't themselves checked against measurements. In 356 oxide cells both constants were a median 2% above those of a method in VASP, whose static constant erred by about 25% against measured oxides. That one was 1.6 to 1.8 times too high for five of nine films with much La or Zr, and only 0.4 to 0.6 of the four highest measured constants, those of Nb₂O₅, SrTa₂O₆, LaLuO₃ and a bismuth borate.", "electronic_dielectric_constant": 4.41, "static_dielectric_constant": 23.3, "mean_born_charges_e": {"Hf": 5.27, "O": -2.5, "Ta": 6.2}}, "run_times": ["r²SCAN+rVV10 relaxation, perturbation theory with a field and Allen–Feldman sums in our DFT code (103 atoms): 615 s on 16 vCPUs (AMD EPYC)."]}